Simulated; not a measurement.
{"formula": "YGa2Ge", "space_group": "P4/mmm", "property": "relaxed structure and formation energy", "method": {"name": "r²SCAN", "program": "dft", "known_error": "On alloys and other crystals with few anions or none in our tests, it missed measured formation enthalpies by 0.05 eV per atom and volumes by 1.5% on average. Its competing phases and elements may have used any of our builds. Put on one zero, their energies agreed within 0.13 meV per atom in nine of ten, but about one magnetic run in fifty ended in another state."}, "notes": ["A learned potential took the relaxation's first steps, and DFT finished it. No distortion of lower symmetry was looked for, except any that an order of spins or orbitals brings, so the crystal may be unstable against one.", "The hull is built from a list of measured and predicted phases of these elements, in the same method. Most of those were relaxed by a learned potential and then loosely by DFT, which in a few left the potential's cell as it was.", "In our tests the cohesive energies of 22 transition metals missed by 0.4 eV per atom on average, and a compound carries its elements' errors in proportion.", "The states at the Fermi level are averaged over about 0.1 eV.", "The formation energy is relative to hcp Y (ferromagnetic in r²SCAN, unlike the real metal; the moments lower that metal by about 40 meV per Y atom), α-Ga and diamond Ge.", "Our list of phases has no other structure of this formula, so none was compared."], "structure": {"cell": {"a": 4.198, "c": 4.411}, "sites": [["Y", "1a", 0, 0, 0], ["Ga", "2e", 0, 0.5, 0.5], ["Ge", "1c", 0.5, 0.5, 0]], "relaxed_in": "r²SCAN", "before_relaxation": {"source": "a calculated one from the Alexandria database", "space_group": "P4/mmm", "cell": {"a": 4.203, "c": 4.503}, "sites": [["Y", "1a", 0, 0, 0], ["Ga", "2e", 0, 0.5, 0.5], ["Ge", "1c", 0.5, 0.5, 0]]}}, "values": {"formation_energy_eV_per_atom": -0.49, "energy_above_hull_meV_per_atom": 90, "cohesive_energy_eV_per_atom": 3.91, "band_gap_eV": 0.0, "states_at_fermi_level_per_eV_per_atom": 0.39, "unenhanced_sommerfeld_coefficient_mJ_per_K2_per_mol_of_atoms": 0.92, "density_g_per_cm3": 6.43, "volume_Å3_per_atom": 19.43, "magnetic_order": "none", "dimensions_of_bonding": 3, "is_polar": false, "nearest_neighbours_Å": {"Ga–Ga": 2.97, "Y–Ge": 2.97}, "neighbours": {"Y": "4 Ge at 2.97 Å and 8 Ga at 3.04 Å [cuboctahedron]", "Ga": "4 Ga at 2.97 Å, 4 Y at 3.04 Å and 4 Ge at 3.04 Å [cuboctahedron]", "Ge": "4 Y at 2.97 Å and 8 Ga at 3.04 Å [cuboctahedron]"}, "lowest_mixture_of_other_formulas": [{"formula": "YGa2", "space_group": "P6/mmm", "share_of_atoms": 0.75, "formation_energy_eV_per_atom": -0.773, "structure_is_from": "the Materials Project"}, {"formula": "Ge", "share_of_atoms": 0.25}], "energy_above_that_mixture_meV_per_atom": 90}, "notes_on_the_results": {"notes": ["The relaxed crystal is itself among the listed phases, one from Alexandria.", "No lower state came from starting with parallel or opposed spins."]}, "run_times": {"relaxation_and_ground_state": ["The learned potential PET-MAD, first guess at the structure, which DFT may not use (4 atoms): 11 s on 4 vCPUs (Intel Xeon).", "r²SCAN single point, 10 runs: from 5 s (4 atoms, 392 k-points, light settings) to 16 s (8 atoms, 216 k-points, spin-polarised, light settings) on 4 vCPUs (AMD EPYC), summing to 86 s.", "r²SCAN relaxation (4 atoms, 490 k-points, 4 steps): 11 s on 4 vCPUs (AMD EPYC).", "r²SCAN relaxation (4 atoms, 2,662 k-points, 5 steps): 11 s on 16 vCPUs (AMD EPYC).", "r²SCAN single point with band energies (4 atoms, 588 k-points, bands at 258 k-points): 11 s on 4 vCPUs (AMD EPYC).", "Together these used 11 vCPU-minutes."]}}